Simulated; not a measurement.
{"formula": "Sc2Pd8As", "space_group": "P4/mmm", "property": "relaxed structure and formation energy", "method": {"name": "r²SCAN", "program": "dft", "known_error": "On alloys and other crystals with few anions or none in our tests, it missed measured formation enthalpies by 0.05 eV per atom and volumes by 1.5% on average. Its competing phases and elements may have used any of our builds. Put on one zero, their energies agreed within 0.13 meV per atom in nine of ten, but about one magnetic run in fifty ended in another state."}, "notes": ["A learned potential took the relaxation's first steps, and DFT finished it. No distortion of lower symmetry was looked for, except any that an order of spins or orbitals brings, so the crystal may be unstable against one.", "The hull is built from a list of measured and predicted phases of these elements, in the same method. Most of those were relaxed by a learned potential and then loosely by DFT, which in a few left the potential's cell as it was.", "In our tests the cohesive energies of 22 transition metals missed by 0.4 eV per atom on average, and a compound carries its elements' errors in proportion.", "The states at the Fermi level are averaged over about 0.1 eV.", "A label such as Pd1 counts that element's sites, in the structure's order.", "The formation energy is relative to hcp Sc (ferromagnetic in r²SCAN, unlike the real metal; the moments lower that metal by about 40 meV per Sc atom), fcc Pd (ferromagnetic in r²SCAN, unlike the real metal; the moments lower that metal by about 10 meV per Pd atom) and black As (not its usual form).", "Our list of phases has no other structure of this formula, so none was compared."], "structure": {"cell": {"a": 3.999, "c": 10.913}, "sites": [["Sc", "2g", 0, 0, 0.3229], ["Pd", "2e", 0, 0.5, 0.5], ["Pd", "2h", 0.5, 0.5, 0.3201], ["Pd", "4i", 0, 0.5, 0.1376], ["As", "1c", 0.5, 0.5, 0]], "relaxed_in": "r²SCAN", "before_relaxation": {"source": "a guess, made by putting other elements into another crystal's structure, and relaxing or resizing it with learned potentials", "space_group": "P4/mmm", "cell": {"a": 3.991, "c": 11.038}, "sites": [["Sc", "2g", 0, 0, 0.322], ["Pd", "2e", 0, 0.5, 0.5], ["Pd", "2h", 0.5, 0.5, 0.3205], ["Pd", "4i", 0, 0.5, 0.1376], ["As", "1c", 0.5, 0.5, 0]]}}, "values": {"formation_energy_eV_per_atom": -0.796, "energy_above_hull_meV_per_atom": 0, "cohesive_energy_eV_per_atom": 4.77, "band_gap_eV": 0.0, "states_at_fermi_level_per_eV_per_atom": 0.21, "unenhanced_sommerfeld_coefficient_mJ_per_K2_per_mol_of_atoms": 0.5, "density_g_per_cm3": 9.67, "volume_Å3_per_atom": 15.87, "magnetic_order": "none", "dimensions_of_bonding": 3, "is_polar": false, "nearest_neighbours_Å": {"Pd–As": 2.5, "Sc–Pd": 2.78, "Pd–Pd": 2.8}, "neighbours": {"Sc": "12 Pd (4 at 2.78, 4 at 2.83 and 4 at 2.84 Å) [cuboctahedron]", "Pd1": "4 Sc at 2.78 Å and 8 Pd (4 at 2.80 and 4 at 2.83 Å) [cuboctahedron]", "Pd2": "8 Pd (4 at 2.80 and 4 at 2.82 Å) and 4 Sc at 2.83 Å [cuboctahedron]", "Pd3": "2 As at 2.50 Å (106° apart), 7 Pd (2 at 2.82, 4 at 2.83 and 1 at 3.00 Å) and 2 Sc at 2.84 Å", "As": "8 Pd at 2.50 Å [AsPd₈ cube]"}, "shortest_distances_of_other_pairs_Å": {"Sc–Sc": 3.86}, "lowest_mixture_of_other_formulas": [{"formula": "ScPd5As", "space_group": "P4/mmm", "share_of_atoms": 0.636, "formation_energy_eV_per_atom": -0.733, "structure_is_from": "Alexandria"}, {"formula": "ScPd3", "space_group": "Pm-3m", "share_of_atoms": 0.364, "formation_energy_eV_per_atom": -0.867, "structure_is_from": "the Materials Project"}], "energy_above_that_mixture_meV_per_atom": -14}, "notes_on_the_results": {"notes": ["The relaxed crystal is itself among the listed phases, one built by analogy with a form of Pt₈In₂As.", "No lower state came from starting with parallel spins."]}, "run_times": {"relaxation_and_ground_state": ["The learned potential PET-MAD, first guess at the structure, which DFT may not use (11 atoms): 14 s on 4 vCPUs (AMD EPYC).", "r²SCAN single point, 5 runs (11 atoms): from 8 s (196 k-points, light settings) to 13 s (196 k-points, spin-polarised, light settings) on 4 vCPUs (AMD EPYC), summing to 55 s.", "r²SCAN relaxation (11 atoms, 256 k-points, 6 steps): 10 s on 16 vCPUs (AMD EPYC).", "r²SCAN single point with band energies (11 atoms, 256 k-points, bands at 126 k-points): 9 s on 16 vCPUs (AMD EPYC).", "Together these used 9.7 vCPU-minutes."]}}